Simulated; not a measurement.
{"formula": "Ta6Mo5Fe", "space_group": "Immm", "property": "electric field gradients and quadrupole couplings", "method": {"name": "r²SCAN", "program": "dft", "known_error": "In our tests on 74 crystals, none a known magnet or with a U, 83 quadrupole couplings lay typically 10% from the measured ones, but small ones can be far off, and in four salts with nearly degenerate d orbitals Fe's Mössbauer splittings were mostly 1.6 to 3 times too large."}, "notes": ["Spin–orbit coupling is left out, which can move the gradients at and beside Ta. In our tests it moved some heavy elements' by next to nothing, and Bi's in Bi₂Se₃ by over half.", "The gradients are those of the magnetic state, whose order, uneven filling of the orbitals or slight distortion can give a site a gradient or an asymmetry that the structure's symmetry forbids. An NQR line leaves out the hyperfine field of that order, which would split it.", "The remaining notes are on the crystal's structure and ground state.", "r²SCAN puts the magnetic metals Cr, Fe and Co too low in energy beside many of their compounds, so one that has been made can seem unstable, most of all where that element is among its competing phases.", "r²SCAN can give a metal moments that are too large, or that the real one lacks, and can choose the wrong order."], "caution": "Some of these results are doubtful; see the notes after them.", "structure": {"cell": {"a": 4.514, "b": 6.388, "c": 13.555}, "sites": [["Ta", "4g", 0, 0.2522, 0], ["Ta", "8l", 0, 0.2489, 0.3347], ["Mo", "2b", 0, 0.5, 0.5], ["Mo", "4i", 0, 0, 0.1666], ["Mo", "4j", 0.5, 0, 0.3352], ["Fe", "2c", 0.5, 0.5, 0]], "relaxed_in": "r²SCAN", "starting_structure": "a calculated one from the Alexandria database"}, "values": {"sites": null}, "ground_state": {"method": "r²SCAN", "program": "dft", "energy_above_hull_meV_per_atom": 25, "magnetic_order": "antiferromagnetic", "kind_of_order_is_decided_in_this_method": false}, "notes_on_the_results": {"notes": ["The gradients are for atoms at rest. Vzz is the tensor's principal value of largest size, in 10²¹ V/m², and η its asymmetry. C_Q is the size of eQVzz/h, for ⁹⁵Mo, which has spin 5/2 and Q = −22 mb (Stone, IAEA, INDC(NDS)-0833, 2021). A site's number counts its element's sites in the structure's order. None is given as a value, since a gradient at Mo didn't settle.", "At Mo1, Vzz = +6.39 along b and η = 0.24, so ⁹⁵Mo has C_Q = 3.40 MHz and its highest NQR line at 1.01 MHz.", "The gradient at Mo2 didn't settle, since its Vzz of about +0.34 changes by 0.09 on a coarser mesh of k-points.", "At Mo3, Vzz = −3.44 along b and η = 0.32, so ⁹⁵Mo has C_Q = 1.83 MHz and its highest NQR line at 0.538 MHz.", "By Löwdin's projections, Mo1's d orbitals hold 5.46 electrons, and dxy + dx²−y² − (dxz + dyz)/2 − dz² is +0.01, with z along the axis of Vzz; Mo3's d orbitals hold 5.46 electrons, and dxy + dx²−y² − (dxz + dyz)/2 − dz² is −0.01, with z along the axis of Vzz. These counts move charge from anions to cations, so they compare only between sites with like neighbours, and to about 0.03 electron. A positive imbalance makes Vzz more positive, but uneven p orbitals, which aren't counted, often outweigh it.", "Vzz at other sites: Ta1 +2.05, Ta2 −1.04, Fe +0.30. Vzz at Fe is unsure, since it changes much with the k-points.", "At another element's site that isn't called unsure, a coarser mesh of k-points may change the gradient by up to a quarter, or by 0.04 × 10²¹ V/m² where it is small.", "The remaining notes are on the crystal's structure and ground state.", "The magnetic order is undecided, since the lowest states are too close to rank with confidence.", "A non-collinear magnetic order, of which none was calculated, is likely to be lower."]}, "run_times": {"this_property": ["r²SCAN single point with electric field gradients, 2 runs (24 atoms, spin-polarised): 1.8 min (240 k-points) and 3.1 min (480 k-points) on 16 vCPUs (AMD EPYC).", "r²SCAN single point (24 atoms, 240 k-points, spin-polarised): 2.6 min on 16 vCPUs (AMD EPYC).", "Together these used 2.0 vCPU-hours."]}}